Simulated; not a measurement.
{"property": "formation energy and charge levels of a defect in a 2D semiconductor or insulator", "host": "monolayer MoSi₂N₄ (MoSi₂N₄ type (α₁))", "formula": "MoSi2N4", "defect": "N on a site of Si", "symbol": "N_Si", "series": ["Atoms on a site of Si, in monolayer MoSi₂N₄, with what is put in changing", "Monolayers with N on the site of a cation, with the host changing"], "method": "Plane-wave PAW DFT in our DFT code, on a free-standing monolayer that repeats only in its plane, with no symmetry and no vibrations. r²SCAN+rVV10 made 89 rough relaxations in a cell of 112 sites at one k-point, from different sites, remade bonds, random moves and net spins, and from the lowest neutral shapes among 120 relaxations in the learned potential PET-MAD and in another. r²SCAN+rVV10 relaxed the lowest few at each charge in the main cell of 252 sites at Γ, and HSE06, which has no dispersion here, relaxed the lowest few of those, and each charge's shape at the next. r²SCAN+rVV10 also tried HSE06's lowest. rev-vdW-DF2 relaxed only r²SCAN+rVV10's lowest, or failing that HSE06's. Each of these three functionals has its own lattice, which is held. Forces were brought under 0.025 eV/Å. The charges from −2 to +2 were tried. The screened hybrid is a single point on HSE06's structure. It is r²SCAN with a share of exact exchange that follows the sheet's calculated screening, from 10% at short range to 100% at long range. Spin–orbit coupling is only in the values that name it, which are single points with any moment along the normal. Each listed charge's lowest state in the main cell was tested by our DFT code's search for lower electronic states. A charged cell is corrected to a lone defect by our own form of the dielectric-slab correction (after Komsa and others, Phys. Rev. X 4, 031044), with r²SCAN+rVV10's static polarisabilities and the far atoms' potentials.", "lab_check_and_known_error": "This kind missed its lab check for levels, sites and ionisation energies, and passed it for the type of doping. The levels were measured by tunnelling in Mo and W dichalcogenides on substrates, while these sheets are free, and are themselves uncertain by 0.1 to 0.35 eV. With spin–orbit shifts added, HSE06's one-electron levels missed 21 measured depths by 0.30 eV on average (14% of the gap, against a mark of 10%), mostly by being shallower, and ordered 87% of clearly different pairs rightly. Its charge transition levels missed 12 by 0.29 eV (15%), the screened hybrid's by 0.27 (14%), and both ordered only 55% rightly. HSE06 had the measured type of doping in 24 of 26 cases, and the site, shape or spin in 10 of 14, some of them measured on thicker crystals, and two hosts' ionisation energies missed by 3% on average. Before doubtful measurements were set aside those were 25 of 29, 10 of 15 and, for three hosts, 6%. No formation energy was checked against a measurement. In r²SCAN+rVV10, and mostly in Mo and W dichalcogenides, a cell about twice as large moved formation energies and levels by 0.02 eV on average (under 1% of the mean energy or gap), though a shallow carrier's can move by 0.2. In that functional VASP repeated 49 formation energies to 0.02 eV on average (0.7% of their mean size), and 99 levels to under 0.01 eV (0.3% of the gap). In 59 cases from across this kind, a search with three times the starts found an HSE06 state that was over 0.1 eV lower (4% of a typical gap) at 10 of 195 charges, by up to 0.85 eV, though at none in a Mo or W dichalcogenide.", "definitions": "A defect counts as named while its guests stay near their sites and no other atom leaves its own by most of a bond. Other defects of the same atoms, such as swaps, weren't searched in full. Charge transition levels are thermodynamic, between the lowest shapes and spins found at each charge, and include the weakly screened energy of charging a sheet in vacuum. Of the band gaps, only the screened hybrid's and G₀W₀'s have that energy too, so a level just beyond another method's edge (a negative depth) can be inside a free sheet's gap. The screened hybrid's depths can be a few tenths of an eV too large, as its gap is mostly wider than G₀W₀'s and lacks spin–orbit coupling. A substrate or a dielectric would narrow the gap, and make donors and acceptors shallower. A carrier spreads over the cell if its mean weight on the outer half of the atoms is over 60% of that on all. A charge that is only such a carrier isn't counted, and a method that doesn't hold a charge has no value for its levels. A defect that is positive at mid-gap acts as a donor, and one that is negative as an acceptor, while a neutral one may still be a deep trap. There two charges are given where a level lies within 0.1 eV, and a neutral defect's spread carrier counts as given up. The screening length is 2π times the in-plane polarisability. One-electron levels are Kohn–Sham eigenvalues above that method's valence band, aligned by the far atoms with no charge correction. They're among the ten bands on either side of the last filled one, less those that spread over the cell. Without spin or spin–orbit coupling each holds two electrons. HSE06's solid reservoirs have r²SCAN+rVV10's cells, which are scaled to its own minimum unless they hold layers, chains or molecules. In a limit that is rich in one of the host's elements, the monolayer sets the other's, and no further compound is considered. A method in which the monolayer is unstable against its elements has no such limits. Heights count from the bent sheet, and nearest atoms are in Å from the defect's middle, with z along the normal. Moments are Hirshfeld's. A small v is a vacancy.", "notes": ["N_Si(-2) fits the model of its charge poorly, so its correction is less sure.", "At the charge +2, r²SCAN+rVV10 didn't hold a further hole at the defect."], "host_values": {"lattice_constants_Å": {"HSE06": [2.883], "r²SCAN+rVV10": [2.89], "rev-vdW-DF2": [2.903]}, "bonds_in_HSE06_Å": {"Si–N": [1.73, 1.74], "Mo–N": [2.07]}, "band_gap_eV": {"HSE06": 2.28, "screened hybrid": 2.85, "r²SCAN+rVV10": 1.9, "rev-vdW-DF2": 1.77, "r²SCAN+rVV10 with spin–orbit coupling": 1.9, "G₀W₀ from r²SCAN, on HSE06's structure": 2.65}, "valence_band_from_the_vacuum_eV": {"HSE06": -5.79, "screened hybrid": -6.03, "r²SCAN+rVV10": -5.47, "rev-vdW-DF2": -5.58, "r²SCAN+rVV10 with spin–orbit coupling": -5.47}, "static_screening_length_in_r²SCAN+rVV10_Å": 49.4, "formation_energy_eV_per_formula_unit": {"HSE06": -7.01, "r²SCAN+rVV10": -7.9, "rev-vdW-DF2": -7.17}}, "formation_energy_when_neutral_eV": {"from N₂ gas and diamond-structure Si": {"HSE06": 9.65, "r²SCAN+rVV10": 9.46, "rev-vdW-DF2": 8.82}}, "charge_with_the_Fermi_level_at_mid_gap": {"HSE06": "0 or -1", "screened hybrid": "0 or -1", "r²SCAN+rVV10": "0 or -1", "rev-vdW-DF2": "0 or -1"}, "charges_stable_within_the_gap": {"HSE06": [0, -1], "screened hybrid": [0, -1, -2]}, "charge_transition_levels": [{"transition": "(+1/0)", "caution": "Some of these results are doubtful; see the notes after them.", "from_the_vacuum_eV": {"HSE06": -6.11, "screened hybrid": -6.26, "r²SCAN+rVV10": -6.28, "rev-vdW-DF2": -6.36, "r²SCAN+rVV10 with spin–orbit coupling": -6.28}, "above_the_valence_band_eV": {"HSE06": -0.32, "screened hybrid": -0.23, "r²SCAN+rVV10": -0.81, "rev-vdW-DF2": -0.78, "r²SCAN+rVV10 with spin–orbit coupling": -0.81}, "below_the_conduction_band_eV": {"HSE06": 2.6, "screened hybrid": 3.08, "r²SCAN+rVV10": 2.72, "rev-vdW-DF2": 2.55, "r²SCAN+rVV10 with spin–orbit coupling": 2.71}, "notes_on_the_results": {"caution": ["At the charge +1 the carrier is lower when spread over the cell in HSE06 and r²SCAN+rVV10, where a higher state that holds it is counted."]}}, {"transition": "(0/-1)", "from_the_vacuum_eV": {"HSE06": -4.69, "screened hybrid": -4.61, "r²SCAN+rVV10": -4.58, "rev-vdW-DF2": -4.79, "r²SCAN+rVV10 with spin–orbit coupling": -4.58}, "above_the_valence_band_eV": {"HSE06": 1.11, "screened hybrid": 1.41, "r²SCAN+rVV10": 0.89, "rev-vdW-DF2": 0.79, "r²SCAN+rVV10 with spin–orbit coupling": 0.89}, "below_the_conduction_band_eV": {"HSE06": 1.17, "screened hybrid": 1.44, "r²SCAN+rVV10": 1.01, "rev-vdW-DF2": 0.97, "r²SCAN+rVV10 with spin–orbit coupling": 1.01}}, {"transition": "(-1/-2)", "from_the_vacuum_eV": {"HSE06": -3.25, "screened hybrid": -3.44, "r²SCAN+rVV10": -3.51, "rev-vdW-DF2": -3.6, "r²SCAN+rVV10 with spin–orbit coupling": -3.51}, "above_the_valence_band_eV": {"HSE06": 2.54, "screened hybrid": 2.59, "r²SCAN+rVV10": 1.96, "rev-vdW-DF2": 1.98, "r²SCAN+rVV10 with spin–orbit coupling": 1.96}, "below_the_conduction_band_eV": {"HSE06": -0.26, "screened hybrid": 0.26, "r²SCAN+rVV10": -0.06, "rev-vdW-DF2": -0.21, "r²SCAN+rVV10 with spin–orbit coupling": -0.06}}], "agreement_of_the_methods": "HSE06, r²SCAN+rVV10 and rev-vdW-DF2 agree on the sign of the formation energy from the elements, and span 0.83 eV, or 9% of the largest. HSE06, screened hybrid, r²SCAN+rVV10 and rev-vdW-DF2 agree on its charge at mid-gap, though a level lies close to there. From the vacuum, the 4 functionals' (+1/0) levels span 0.25 eV, or 11% of HSE06's gap. From the vacuum, the 4 functionals' (0/-1) levels span 0.21 eV, or 9% of HSE06's gap. From the vacuum, the 4 functionals' (-1/-2) levels span 0.35 eV, or 15% of HSE06's gap.", "states": [{"charge": 1, "method": "HSE06", "net_spin_μB": 0, "structure": "One N lies 0.16 Å inwards from a site of Si, with 4 N at 1.49 and 1.51 (×3) Å. Around a taken site of Si, N–N has closed from 2.88 to 2.46 Å (×3).", "Bader_charges_e": ["N +0.18"], "one_electron_levels_in_the_gap_eV": {"HSE06": ["2.25: empty, 63% on N, 32% on Si, 5% on Mo"], "r²SCAN+rVV10 with spin–orbit coupling": ["1.30 (×2): empty"]}, "charge_correction_eV": 1.1, "nearest_atoms": ["N 0.00 0.00 2.79", "N 1.23 -0.71 3.32", "N 0.00 1.42 3.32", "N -1.23 -0.71 3.32", "N 0.00 0.00 1.30", "Si -1.45 2.43 2.92", "Si -2.83 0.04 2.92", "Si 1.38 -2.47 2.92", "Si 2.83 0.04 2.92", "Si 1.45 2.43 2.92", "Si -1.39 -2.47 2.92"]}, {"charge": 0, "method": "HSE06", "net_spin_μB": 1, "structure": "One N lies 0.25 Å inwards and 0.26 Å sideways from a site of Si, with 3 N at 1.41 and 1.46 (×2) Å. From it, that site's other neighbours are 1 N at 2.30 Å. Around a taken site of Si, N–N has closed from 2.78 to 2.43 Å (×2) and N–N has closed from 2.88 to 2.45 Å.", "largest_moments_μB": ["N 0.34", "N 0.34", "Mo 0.06"], "Bader_charges_e": ["N +0.08"], "one_electron_levels_in_the_gap_eV": {"HSE06": ["1.29: down, empty, 78% on N, 12% on Si, 10% on Mo"], "r²SCAN+rVV10 with spin–orbit coupling": ["0.66: empty"]}, "nearest_atoms": ["N 0.00 0.00 2.72", "N 0.15 -0.09 1.32", "N -1.09 -0.78 3.28", "N 0.14 1.33 3.28", "N 1.83 -1.05 3.63", "Si -1.26 2.34 2.91", "Si -2.66 -0.08 2.91", "Si 1.65 2.26 2.94", "Si -1.13 -2.56 2.94", "Si 1.72 -2.60 3.02", "Si 3.11 -0.18 3.02", "N -2.69 -0.11 1.19", "Mo -1.25 0.72 -0.02", "N -1.25 2.38 1.19", "N -2.70 1.56 3.43"], "next_states_found": [{"higher_by_eV": {"HSE06": 2.16}, "net_spin_μB": 1, "structure": "One N lies 0.16 Å inwards from a site of Si, with 4 N at 1.48 and 1.52 (×3) Å. Around a taken site of Si, N–N has closed from 2.88 to 2.46 Å (×3)."}]}, {"charge": -1, "method": "HSE06", "net_spin_μB": 0, "structure": "One N lies 0.27 Å inwards and 0.32 Å sideways from a site of Si, with 3 N at 1.41 and 1.46 (×2) Å. From it, that site's other neighbours are 1 N at 2.54 Å. Around a taken site of Si, N–N has closed from 2.78 to 2.43 Å (×2) and N–N has closed from 2.88 to 2.48 Å.", "Bader_charges_e": ["N -0.02"], "one_electron_levels_in_the_gap_eV": {"HSE06": ["0.36: filled, 78% on N, 12% on Mo, 9% on Si"], "r²SCAN+rVV10 with spin–orbit coupling": ["0.55 (×2): filled"]}, "charge_correction_eV": 1.15, "nearest_atoms": ["N 0.00 0.00 2.70", "N 0.14 -0.08 1.30", "N 0.17 1.33 3.28", "N -1.07 -0.81 3.28", "N 2.00 -1.16 3.76", "Si -2.61 -0.11 2.90", "Si -1.21 2.31 2.90", "Si 1.70 2.20 2.96", "Si -1.06 -2.57 2.96", "Si 1.80 -2.62 3.08", "Si 3.17 -0.25 3.08", "N -1.21 2.36 1.18", "N -2.65 -0.13 1.18", "Mo -1.20 0.69 -0.04", "N -2.65 1.53 3.42"], "next_states_found": [{"higher_by_eV": {"HSE06": 0.01}, "net_spin_μB": 0, "structure": "One N lies 0.34 Å inwards and 0.72 Å sideways from a site of Si, with 3 N at 1.42 and 1.47 (×2) Å. From it, that site's other neighbours are 1 N at 2.76 Å."}, {"higher_by_eV": {"HSE06": 0.45}, "net_spin_μB": 0, "structure": "One N lies 0.56 Å inwards and 0.82 Å sideways from a site of Si, with 2 N at 1.31 and 1.34 Å, 1 Si at 2.18 Å and 1 Mo at 2.61 Å. From it, that site's other neighbours are 2 N at 2.35 and 2.87 Å. Around a taken site of Si, N–N has closed from 2.78 to 2.35 Å."}]}, {"charge": -2, "method": "HSE06", "net_spin_μB": 1, "structure": "One N lies 0.46 Å inwards and 0.77 Å sideways from a site of Si, with 2 N at 1.37 and 1.40 Å and 1 Si at 2.14 Å. From it, that site's other neighbours are 2 N at 2.42 and 2.82 Å.", "largest_moments_μB": ["N 0.48", "N 0.11", "Mo 0.10", "N 0.08", "N 0.05"], "Bader_charges_e": ["N -0.21"], "one_electron_levels_in_the_gap_eV": {"HSE06": ["0.49: up, filled, 78% on N, 15% on Mo, 7% on Si", "0.31: down, filled, 82% on N, 10% on Si, 8% on Mo"], "r²SCAN+rVV10 with spin–orbit coupling": ["0.02: filled", "0.43: filled", "0.69: filled"]}, "charge_correction_eV": 4.62, "nearest_atoms": ["N 0.00 0.00 2.54", "N -0.47 -0.39 1.31", "N -0.53 1.07 3.27", "N -2.11 -1.49 3.65", "Si 0.97 1.87 2.92", "N 1.21 -1.63 3.85", "Si 2.26 -0.64 3.07", "N 0.96 1.96 1.18", "N 2.36 -0.57 1.26", "Mo 0.96 0.28 -0.03", "Si -2.01 1.87 2.92", "N 2.39 1.09 3.49", "Si -1.95 -3.01 3.09", "Si -3.36 -0.65 3.05", "Si 0.96 -3.06 3.13", "N -1.98 1.95 1.20", "Mo -1.96 0.28 0.03"], "next_states_found": [{"higher_by_eV": {"HSE06": 0.27}, "net_spin_μB": 1, "structure": "One N lies 1.57 Å outwards and 1.00 Å sideways from a site of Si, with 1 N at 1.19 Å. From it, that site's other neighbours are 3 N at 2.64 (×2) and 3.53 Å."}]}], "lowest_neutral_shapes_of_the_search": [{"method": "r²SCAN+rVV10, roughly, in the small cell", "above_the_lowest_eV": 0.0, "net_spin_μB": 1, "structure": "One N lies 0.24 Å inwards and 0.24 Å sideways from a site of Si, with 3 N at 1.41 and 1.48 (×2) Å. From it, that site's other neighbours are 1 N at 2.32 Å. Around a taken site of Si, N–N has closed from 2.79 to 2.45 Å (×2) and N–N has closed from 2.89 to 2.49 Å."}, {"method": "r²SCAN+rVV10, roughly, in the small cell", "above_the_lowest_eV": 0.58, "net_spin_μB": 1, "structure": "One N lies 0.54 Å inwards and 0.64 Å sideways from a site of Si, with 2 N at 1.29 and 1.37 Å and 1 Mo at 2.67 Å. From it, that site's other neighbours are 2 N at 2.32 and 2.67 Å. Around a taken site of Si, N–N has closed from 2.79 to 2.36 Å."}, {"method": "r²SCAN+rVV10, roughly, in the small cell", "above_the_lowest_eV": 1.04, "net_spin_μB": 3, "structure": "One N lies 0.36 Å inwards and 0.35 Å sideways from a site of Si, with 2 N at 1.36 and 1.43 Å. From it, that site's other neighbours are 2 N at 2.23 and 2.36 Å. Around a taken site of Si, N–N has closed from 2.79 to 2.43 Å."}, {"method": "r²SCAN+rVV10, roughly, in the small cell", "above_the_lowest_eV": 1.1, "net_spin_μB": 1, "structure": "One N lies 0.96 Å outwards and 0.33 Å sideways from a site of Si, with 2 N at 1.38 Å. From it, that site's other neighbours are 2 N at 2.23 and 2.85 Å. Around a taken site of Si, N–N has closed from 2.89 to 2.39 Å."}], "run_times": ["r²SCAN+rVV10 single point in our DFT code (112 atoms): 21 s on 4 vCPUs (AMD EPYC).", "r²SCAN+rVV10 rough relaxations of the search, up to eight in turn, in our DFT code, 17 runs (112 atoms): 116 to 2,783 s each on 4 vCPUs (AMD EPYC, Intel Xeon).", "relaxations with a learned potential, and not DFT (112 atoms): 10 s on one shared H100.", "relaxations with the learned potential PET-MAD, and not DFT (112 atoms): 322 s on 16 vCPUs (AMD EPYC).", "r²SCAN+rVV10 single point in our DFT code, 6 runs (252 atoms): 46 to 285 s each on 16 vCPUs (AMD EPYC, Intel Xeon).", "r²SCAN+rVV10 relaxation in our DFT code, 10 runs (252 atoms): 82 to 285 s each on 16 vCPUs (AMD EPYC, Intel Xeon).", "HSE06 single point in our DFT code (252 atoms): 15 s on one H200.", "HSE06 relaxation in our DFT code, 7 runs (252 atoms): 13 to 38 s each on one H200.", "HSE06 relaxation in our DFT code, 4 runs (252 atoms): 425 to 3,334 s each on 16 vCPUs (AMD EPYC, Intel Xeon).", "HSE06 search for a lower electronic state in our DFT code, 3 runs (252 atoms): 42 to 69 s each on one H200.", "r²SCAN+rVV10 search for a lower electronic state in our DFT code, 5 runs (252 atoms): 184 to 551 s each on 16 vCPUs (AMD EPYC, Intel Xeon).", "screened hybrid single point in our DFT code (252 atoms): 31 s on one H200.", "screened hybrid single point with a search for a lower electronic state in our DFT code, 3 runs (252 atoms): 43 to 110 s each on one H200.", "rev-vdW-DF2 single point in our DFT code (252 atoms): 52 s on 16 vCPUs (AMD EPYC).", "rev-vdW-DF2 relaxation with a search for a lower electronic state in our DFT code, 4 runs (252 atoms): 94 to 640 s each on 16 vCPUs (AMD EPYC, Intel Xeon).", "r²SCAN+rVV10 spin–orbit single point in our DFT code (252 atoms): 25 s on one H200.", "r²SCAN+rVV10 spin–orbit single point with a search for a lower electronic state in our DFT code, 3 runs (252 atoms): 22 to 34 s each on one H200.", "HSE06 search for a lower electronic state in our DFT code, 2 runs (252 atoms): 50 to 67 s each on one H100.", "screened hybrid single point with a search for a lower electronic state in our DFT code (252 atoms): 8,308 s on 32 vCPUs (Intel Xeon).", "r²SCAN+rVV10 spin–orbit single point with a search for a lower electronic state in our DFT code (252 atoms): 998 s on 32 vCPUs (Intel Xeon)."]}